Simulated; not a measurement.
{"formula": "Ba4P2O", "space_group": "Cmce", "property": "refractive index and optical absorption", "method": {"name": "r²SCAN+rVV10 by independent particles, moved to HSE06's gap, without excitons, local fields, phonons or spin–orbit coupling", "program": "dft", "known_error": "In our tests on 54 crystals with direct gaps over 1.2 eV, it missed the refractive index measured below the gap by 3% on average, while Abbe numbers were about a quarter too high, and absorption near the edge was often only half the measured."}, "notes": ["The onsets share the error of HSE06's gap. In our tests on 150 semiconductors to which it gave 1 to 4 eV, HSE06 missed the measured gap by 0.3 eV on average, and was up to about 1 eV too narrow in ionic ones.", "Coordinates of k are in the reciprocal axes of the conventional cell.", "The remaining notes are on the crystal's structure and ground state.", "The gap in r²SCAN+rVV10 is typically 20 to 30% too narrow, by our tests."], "caution": "Some of these results are doubtful; see the notes after them.", "structure": {"cell": {"a": 7.13, "b": 16.552, "c": 7.447}, "sites": [["Ba", "8e", 0.25, 0.0178, 0.25], ["Ba", "8f", 0, 0.1763, 0.9414], ["P", "8f", 0, 0.1351, 0.5214], ["O", "4a", 0, 0, 0]], "relaxed_in": "r²SCAN+rVV10", "starting_structure": "a calculated one from the Materials Project"}, "values": {"refractive_index_at_long_wavelengths": 2.64, "electronic_permittivity": 6.97, "refractive_index_at_589_nm": 3.18, "refractive_index_at_589_nm_by_polarisation": {"along a": 3.05, "along b": 3.12, "along c": 3.37}, "birefringence_at_long_wavelengths": 0.172, "birefringence_at_589_nm": 0.313, "abbe_number": null, "onset_of_direct_absorption_at_1_per_μm_eV": 1.66, "onset_above_band_gap_eV": 0.07, "onset_of_direct_absorption_at_10_per_μm_eV": 2.28, "direct_absorption_at_589_nm_per_μm": 5.6, "efficiency_of_an_ideal_solar_cell_0.5_μm_thick_by_direct_absorption_percent": 28.2}, "ground_state": {"method": "r²SCAN+rVV10", "program": "dft", "energy_above_hull_meV_per_atom": 0, "magnetic_order": "none"}, "notes_on_the_results": {"notes": ["Every transition is moved up by 0.39 eV, which makes the least direct gap 1.59 eV, as in HSE06. That is also its band gap.", "The transition across r²SCAN+rVV10's least direct gap, at the zone-boundary point k = (0, 1, 0), is weak: its Kane energy 2|p|²/m is 0.86 eV, as a mean over polarisations (2.6 along a, 0.00 along b and 0.00 along c). The first transition at that point whose mean Kane energy is 1 eV or more lies 0.40 eV higher.", "Some polarisation reaches 1 per μm at 1.60 eV, and at 2.08 eV all of them do, a spread of 0.48 eV. By axis, it is first reached at 1.60 eV along a, 2.08 eV along b and 1.71 eV along c.", "Up to 9 eV, the mean ε₂, smoothed, has peaks of 7.7 at 3.6 eV and 7.3 at 5.1 eV.", "Light of 589 nm lies above the direct gap, so the index there is the real part of a complex one, which we haven't tested and which can change fast with the wavelength. The mean index rises by 0.1972 from 656 to 486 nm, for an Abbe number of 11.1, which doesn't count, since the crystal absorbs at or near those wavelengths.", "Sunlight (AM1.5G) offers 25.8 mA/cm² above the band gap of 1.59 eV, of which a film 500 nm thick on a mirror, with no reflection at its front, absorbs 23.7. With only the radiative loss of a perfect absorber with that gap, a film's efficiency would be 28.2%."]}, "run_times": {"this_property": ["HSE06 single point with band energies (14 atoms, 36 k-points, bands at 1 k-point): 84 s on 16 vCPUs (AMD EPYC).", "r²SCAN+rVV10 single point with independent-particle optics, 2 runs (14 atoms, 36 k-points): 24 s (1 k-point for the optics, 63 empty bands) and 10 min (117 empty bands) on 4 vCPUs (AMD EPYC).", "Together these used 66 vCPU-minutes."]}}